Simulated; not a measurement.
{"formula": "Ba3Sc4O9", "space_group": "R-3m", "property": "point defect", "of": {"defect": "Ba on Sc's site", "site": ["Sc", "6c", 0, 0, 0.1577]}, "method": {"name": "r²SCAN supercell at one k-point, searched from several starting structures in PBEsol, relaxed in VASP, given its energies by single points in our DFT code, corrected for its size, and set against HSE06's band edges", "program": "VASP 6.6.1 for the supercells' structures, with our DFT code for their energies, our DFT code for the band edges and the permittivity, and pydefect 0.10.1 for the correction", "known_error": "This sort of defect wasn't checked systematically, but donors' levels deeper than 0.1 eV were 0.4 eV from measured ones on average, and anion vacancies' 0.6 eV, and localised holes were up to 0.8 eV too deep; formation energies were 0.5 eV off for Schottky and Frenkel pairs, nearly all in halides, and a like calculation of neutral oxygen vacancies was 0.8 eV off. All those tests but the oxygen vacancies' had VASP's energies for the supercells, and not our DFT code's. The cells weren't relaxed again in our DFT code, which would usually change the energies only slightly. A capture's relaxation and emission peak are more sensitive to that."}, "notes": ["Charges from +1 to −1 were calculated, in a supercell of 64 atoms whose images lie 10.4 Å apart. There, at one mean-value k-point, away from Γ, VASP relaxed nine defect structures with PBEsol, and then, with r²SCAN, the best at each charge that the defect held. A relaxation stops, often at its first step in the second functional, once it is predicted to gain under 4 meV more in the first or 8 meV in the second, and that gain is counted. One that runs out of steps may have up to 50 meV left. The size correction (after Kumagai and Oba) uses a static permittivity of 24 to 31 by axis. Of two sites it is on the one that is lowest at a charge of −1, by 0.48 eV in PBEsol. Its other charges were started only there, and on another site its levels may differ.", "The remaining notes are on the crystal's structure and ground state.", "The gap in r²SCAN is typically 20 to 30% too narrow, by our tests."], "caution": "Some of these results are doubtful; see the notes after them.", "values": {"host_band_gap_eV": 4.95, "stable_charges": [0, -1], "further_charges_may_be_stable": true, "transition_levels": [{"charges": "0/-1", "above_valence_band_eV": 1.33, "below_conduction_band_eV": 3.62, "kind": "hole localised at the defect"}], "formation_energy_with_fermi_level_at_valence_band_top_eV": {"0": 2.7, "-1": 4.03}, "formation_energy_with_fermi_level_in_mid_gap_eV": 1.56, "growth_for_these_energies": {"favours_the_defect": "most", "chemical_potentials_from_elements_at_0_K_eV": {"Ba": -4.5, "Sc": -8.23}, "in_equilibrium_with": ["O₂ gas at 1000 K and 1 bar", "solid Ba₃Sc₂O₆ from OQMD"]}, "opposite_growth": {"chemical_potentials_from_elements_at_0_K_eV": {"Ba": 0.0, "Sc": -0.79}, "in_equilibrium_with": ["elemental Ba", "solid BaSc₂O₄ from the Materials Project"], "adds_to_formation_energy_eV": 2.94}, "unpaired_electrons": {"0": 1, "-1": 0}, "capture_of_a_carrier": {"charge_before": 0, "captures": "electron", "zero_phonon_line_eV": 3.62, "relaxation_energy_eV": 1.5, "mean_phonon_energy_meV": 58, "huang_rhys_factor": null, "classical_barrier_to_nonradiative_capture_eV": 0.75, "emission_peak_if_radiative_eV": 2.12, "emission_width_at_300_K_eV": 0.77}}, "structure": {"cell": {"a": 5.789, "c": 23.816}, "sites": [["Ba", "3a", 0, 0, 0], ["Ba", "6c", 0, 0, 0.4211], ["Sc", "6c", 0, 0, 0.1577], ["Sc", "6c", 0, 0, 0.2821], ["O", "9e", 0.5, 0, 0], ["O", "18h", 0.1614, 0.8386, 0.7769]], "relaxed_in": "r²SCAN", "starting_structure": "a calculated one, made by putting other elements into a structure from the Materials Project or the Crystallography Open Database and relaxing it with the learned potential PET-OMat"}, "ground_state": {"method": "r²SCAN", "program": "our DFT code", "energy_above_hull_meV_per_atom": 0, "magnetic_order": "none"}, "notes_on_the_results": {"notes": ["Aligned by the mean electrostatic potential, HSE06's valence-band top lies 0.68 eV below r²SCAN's, and its conduction-band bottom 0.35 eV above r²SCAN's, whose gap is 3.92 eV with the supercell's settings. Unless it is said below, a deep level stays put while those edges move, so its depth changes by that edge's shift.", "The formation energies and levels are from single points in our DFT code with r²SCAN, at the same k-point, on the structures that VASP relaxed: the perfect cell's and the defect's at charges of +1, 0 and −1, and also as the trapped hole distorts it. The elements' energies are our DFT code's too, as the chemical potentials are. The structures, the spins, the orbitals that decide which states count and the relaxation that follows a capture are VASP's. So are r²SCAN's own gap and band edges above, and the energy by which the perfect crystal traps a carrier, which therefore compares only roughly with the energies here.", "At the level (0/−1) the hole is localised on a pair of O that were 2.57 Å apart. Its energy is taken from the orbital that it empties, in the distorted cell with that orbital filled, since r²SCAN would spread it out, and moves with the valence-band top from r²SCAN to HSE06. It isn't known whether the defect can turn positive, since no starting structure put a second hole into the first one's distortion.", "At a charge of −1, it has 6 O at 2.36 to 2.61 Å, where Sc had 6 O at 2.06 to 2.25 Å. At a charge of 0 the defect has the localised hole. It is shared by two O, which close from 2.57 to 2.18 Å and hold 44% and 37% of its orbital.", "At a charge of 0 the defect can capture an electron from the conduction-band bottom, which frees 3.62 eV. The atoms then move, by 5.8 amu^½ Å in mass-weighted distance, and give 1.50 eV to phonons, so the emission peaks at 2.12 eV. Of that relaxation, 0.41 eV is the correction for the cell's size, mostly for the ions' polarisation beyond it. The motion and its forces are only those within the cell. By the forces that set off that motion, the phonons' mean energy is 58 meV, and so the Huang–Rhys factor is 26. That makes the band 0.70 eV wide at half its height in the cold, and 0.77 eV at 300 K. The two states' parabolas cross 0.75 eV up, which is the classical barrier to capture without light. Any error in HSE06's gap passes into these energies. Stiff modes rule the phonons' mean energy, and far softer ones the atoms' motion, so that Huang–Rhys factor can't be trusted. In our tests in GaN, this method's emission peaks were 0.15 to 0.9 eV too low.", "At a charge of +1, r²SCAN's own state would be stable. It is left out, since this method can't put a further hole's energy on the same footing as the trapped first one's, so the defect may well turn positive.", "These further numbers aren't settled. A state at a charge of +1 isn't counted, since this method can't put a further, loosely held hole on the same footing as the trapped first one. If it is counted, then by r²SCAN's own states, at +1, 0 and −1, without the trapped one, (+1/0) lies 0.74 eV above the valence-band top.", "By this method a hole also traps itself in the perfect crystal, by 0.41 eV, so no more than the rest of its depth binds it to the defect.", "O₂ is taken as no richer than at 1000 K and 1 bar, and all else is at 0 K. With the Fermi level less than 0.92 eV below the conduction-band bottom its energy is below zero, so it would form until it had pushed the Fermi level back.", "Only the nearest neighbours are listed, so longer bonds may be left out. HSE06 often makes so wide a gap too narrow, by a few tenths of an eV or, in the widest, by over 2 eV, so levels may lie further from one edge or both than is given, and one just inside the true gap may be missed. The edges' error also passes into the formation energies of charged states, and of those with a shallow or localised carrier."]}, "run_times": {"this_property": ["Our DFT code, r²SCAN single point, 6 runs: from 5 s (16 atoms, 49 k-points) to 40 s (64 atoms, 1 k-point, spin-polarised) on 4 vCPUs, summing to 2.3 min.", "Our DFT code, HSE06 single point with band energies (16 atoms, 25 k-points, bands at 4 k-points): 52 s on 16 vCPUs (AMD EPYC).", "Our DFT code, r²SCAN single point with band energies, 2 runs (16 atoms, 108 k-points): 9 s (bands at 4 k-points) and 17 s (bands at 14 k-points) on 4 vCPUs.", "Our DFT code, r²SCAN DFPT Γ-point phonons, permittivity and Born charges with their ground state (16 atoms, 49 k-points, further k-points of its own for the field's response): 27 s on 16 vCPUs (AMD EPYC).", "pydefect, finite-size charge corrections, 15 runs: 2 to 3 s each on 4 vCPUs (AMD EPYC), summing to 34 s.", "Its runs, timed or not, include those on the perfect crystal, and any on an element, but not those behind its hull of competing phases."]}}